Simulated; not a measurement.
{"formula": "Lu3Ga5O12", "space_group": "Ia-3d", "property": "pair of antisites", "of": {"defect": "Ga and Lu on each other's sites", "charge": 0}, "method": {"name": "r²SCAN supercell, relaxed in a fixed cell", "program": "dft", "known_error": "It wasn't checked against measurement; in seven tests a larger cell changed it by up to 0.34 eV, and may change it by more where the two atoms aren't neighbours or leave their sites."}, "notes": ["Two nearby atoms of unlike elements, from among Ga and Lu, were exchanged in a supercell of 80 atoms that repeats every 10.5 Å, and all atoms were relaxed in the fixed cell.", "Only the neutral defect was calculated, though in a crystal with a gap a charged one may cost less.", "An element's sites are numbered in the order in which the structure lists them.", "The remaining notes are on the crystal's structure and ground state.", "The gap in r²SCAN is typically 20 to 30% too narrow, by our tests."], "values": {"energy_to_exchange_two_nearby_atoms_eV": 2.57}, "structure": {"cell": {"a": 12.172}, "sites": [["Lu", "24c", 0.125, 0, 0.25], ["Ga", "16a", 0, 0, 0], ["Ga", "24d", 0.375, 0, 0.25], ["O", "96h", 0.0266, 0.0569, 0.6505]], "relaxed_in": "r²SCAN", "starting_structure": "a calculated one from the Materials Project"}, "ground_state": {"method": "r²SCAN", "program": "dft", "energy_above_hull_meV_per_atom": 0, "magnetic_order": "none"}, "notes_on_the_results": {"notes": ["The cheapest pair is Ga1–Lu (3.40 Å), whose exchange takes 2.57 eV.", "The mean distance to the atoms that were nearest to each site goes from 1.99 to 2.16 Å with Lu on Ga1's site (6 O) and from 2.35 to 2.37 Å with Ga on Lu's site (8 O, which end at 1.97 to 3.16 Å). The distances that shorten by 0.4 Å or more, to under 3.6 Å, are 2 Ga–O from 2.39 to 1.97 Å, 1 Ga–Ga from 3.73 to 3.22 Å, 1 Ga–O from 3.96 to 3.40 Å, 1 Ga–O from 3.96 to 3.52 Å and 1 O–O from 3.76 to 3.25 Å. One Ga atom moves by 0.7 Å.", "The crystal's gap in r²SCAN is 4.05 eV, and the swap leaves no level deep in it, and no free electrons or holes. Its filled levels lie up to about 0.2 eV above the valence band.", "A learned potential (PET-OMat) gave DFT its first guess. It also pushed the atoms around this pair to look for other minima, and the lowest that it reached in that way led DFT to a higher form. Also relaxed: Ga1–Lu (3.40 Å) from a pushed guess, 0.09 eV higher. A further pair was relaxed only with that potential, which puts Ga2–Lu (3.04 Å) higher, though it can misrank them."]}, "run_times": {"this_property": ["The learned potential PET-OMat, relaxations of a supercell with an antisite pair (80 atoms, 2 defect positions): 82 s on 16 vCPUs (AMD EPYC).", "r²SCAN relaxation in a fixed cell, 3 runs (80 atoms, 2×2×2 k-mesh, 5 steps): 43 to 48 s each on 16 vCPUs (AMD EPYC), summing to 2.3 min.", "r²SCAN single point, 7 runs (80 atoms): from 17 s to 88 s (both of those: 3×3×3 k-mesh) on 16 vCPUs (AMD EPYC), summing to 6.4 min.", "r²SCAN single point (80 atoms, 2×2×2 k-mesh): 28 s on 4 vCPUs (AMD EPYC).", "Together these used 2.7 vCPU-hours.", "Its runs, timed or not, include those on the perfect crystal."]}}